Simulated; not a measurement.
{"material": "monolayer MoSe₂ on Rh(111)", "family": "contacts to monolayer semiconductors", "design": {"channel": "MoSe2", "contact": "Rh", "face": null}, "system": "monolayer MoSe₂ on Rh(111)", "channel": "MoSe₂", "contact": "Rh", "contact_structure": "fcc", "contact_face": "(111)", "method": "One unstrained sheet on a slab of the contact, relaxed in r²SCAN+rVV10 by our DFT code, with 0.1 eV of Gaussian smearing, from a structure that the learned potential PET-MAD had chosen and relaxed. The free sheet's HSE06 band edges, with spin–orbit shifts from r²SCAN in VASP, are placed by the electrostatic potential at the sheet's innermost atoms. The values are the cells' weighted mean.", "check_against_measurements": {"summary": "Against published spectra of 18 monolayers on clean conductors (such as those of Bruix et al.), hole barriers were 0.20 eV off (root mean square, and 0.64 at worst), and the change from one channel to another 0.13 eV off, while three monolayer transistors' electron barriers (Xing et al. and Liu et al.) were 0.16 to 0.63 eV under the calculated ones. The change from one contact to another is much less sure: in those spectra it was 0.23 eV off, no better than predicting no change (0.20), and in devices, mostly of thicker flakes that were calculated as one sheet, it was 0.34 eV off against 0.42, a gain that rests on one laboratory's series, with only 5 of 14 large calculated changes measured at half their size or more. One more measured contact gave no result, as its relaxation didn't settle. A later comparison, with one spectrum each of MoSSe, WSSe, PtTe₂, phosphorene, arsenene and PbI₂ (such as that of Sakano et al.), was worse: their hole barriers were 0.38 eV off (0.73 for phosphorene), and a change of channel 0.41 eV, against 0.73 for predicting none. Beyond those, only the dichalcogenides of Mo and W, PtSe₂, InSe and GaSe were compared. The other properties, the metallic compounds and most of the other contacts weren't.", "properties": {"electron barrier": {"bar": "missed, with an error of 0.23 eV in a change of contact in spectra, against 0.20 for predicting no change, though it met the bar in devices and, over all the spectra, for a change of channel", "least_change_taken_as_resolved": "0.45 eV"}, "hole barrier": {"bar": "missed, with an error of 0.23 eV in a change of contact in spectra, against 0.20 for predicting no change, though it met the bar in devices and, over all the spectra, for a change of channel", "least_change_taken_as_resolved": "0.45 eV"}}, "failed": {"a barrier's change between two contacts, against spectra": "an error in a change of 0.23 eV, against a bar of 0.40 and 0.20 for predicting no change, though it beat that against devices"}}, "limits": "This is an ideal, clean and static contact to an undoped sheet, unlike a metal that is evaporated straight onto one. The free sheet's edges are moved rigidly, which leaves out the contact's screening of the gap and the mixing of their states. Barriers read from transistors can be far lower. Only pure Fe, Co and Ni have spin, and no charge density wave is looked for. The sheet can shift one thin slab's work function by up to about 0.3 eV.", "caution": "Some of these results are doubtful; see the notes after them.", "definitions": "The electron barrier is the sheet's conduction edge less the Fermi level, and the hole barrier the Fermi level less its valence edge. The spacing is between the two facing planes of atoms. The work of separation parts the two without letting either relax.", "free_sheet": {"structure": "2H", "lattice_A": [3.304, 3.304], "ionisation_energy_eV": 5.622, "electron_affinity_eV": 3.817}, "values": {"electron_barrier_eV": 0.92, "hole_barrier_eV": 0.885, "work_function_of_slab_underside_eV": 5.179, "vacuum_level_change_on_adding_sheet_eV": -0.507, "rigid_work_of_separation_J_per_m2": 1.48, "spacing_between_outer_planes_A": 2.328}, "cells": [{"contact_thickness": "4 planes", "contact_strains": [0.0264, 0.0264], "area_A2": 85.07, "weight": 0.5, "values": {"electron_barrier_eV": 0.93, "hole_barrier_eV": 0.875, "work_function_of_slab_underside_eV": 5.161, "vacuum_level_change_on_adding_sheet_eV": -0.476, "rigid_work_of_separation_J_per_m2": 1.479, "spacing_between_outer_planes_A": 2.32}, "largest_force_eV_per_A": 0.007, "structure_from_learned_potential": {"cell_A": [[9.911, 0.0, 0.0], [-4.955, 8.583, 0.0], [0.0, 0.0, 26.12]], "symbols": ["Mo", "Se", "Se", "Mo", "Se", "Se", "Mo", "Se", "Se", "Mo", "Se", "Se", "Mo", "Se", "Se", "Mo", "Se", "Se", "Mo", "Se", "Se", "Mo", "Se", "Se", "Mo", "Se", "Se", "Rh", "Rh", "Rh", "Rh", "Rh", "Rh", "Rh", "Rh", "Rh", "Rh", "Rh", "Rh", "Rh", "Rh", "Rh", "Rh", "Rh", "Rh", "Rh", "Rh", "Rh", "Rh", "Rh", "Rh", "Rh", "Rh", "Rh", "Rh", "Rh", "Rh", "Rh", "Rh", "Rh", "Rh", "Rh", "Rh", "Rh", "Rh", "Rh", "Rh", "Rh", "Rh", "Rh", "Rh", "Rh", "Rh", "Rh", "Rh", "Rh", "Rh", "Rh", "Rh"], "positions_A": [[4.98, 2.307, 17.426], [4.983, 4.207, 19.087], [5.024, 4.2, 15.744], [3.349, 5.183, 17.424], [3.338, 7.088, 19.072], [3.352, 7.078, 15.72], [1.683, 8.047, 17.424], [1.688, 9.951, 19.07], [1.655, 9.937, 15.721], [8.296, 2.314, 17.409], [8.306, 4.201, 19.105], [8.328, 4.256, 15.805], [6.65, 5.161, 17.46], [6.616, 7.078, 19.112], [6.658, 7.047, 15.813], [4.985, 8.034, 17.417], [4.983, 9.943, 19.065], [4.994, 9.957, 15.709], [11.586, 2.324, 17.423], [11.617, 4.227, 19.089], [11.598, 4.276, 15.757], [9.956, 5.195, 17.466], [9.955, 7.105, 19.12], [9.912, 7.1, 15.82], [8.276, 8.037, 17.472], [8.275, 9.962, 19.094], [8.251, 9.92, 15.769], [0.001, 0.038, 13.38], [2.695, 0.684, 13.404], [0.735, 2.631, 13.387], [-1.178, 4.607, 13.415], [-3.053, 6.636, 13.417], [5.37, 1.306, 13.39], [3.432, 3.302, 13.367], [1.521, 5.248, 13.4], [-0.358, 7.248, 13.419], [7.982, 1.966, 13.374], [6.069, 3.973, 13.397], [4.191, 5.972, 13.387], [2.319, 7.907, 13.383], [3.812, 7.483, 11.255], [-3.431, 8.143, 11.255], [-0.381, 1.541, 11.255], [7.624, 3.521, 11.255], [5.718, 5.502, 11.255], [4.193, 0.22, 11.255], [2.287, 2.201, 11.255], [0.381, 4.182, 11.255], [-1.525, 6.162, 11.255], [6.862, 0.88, 11.255], [4.956, 2.861, 11.255], [3.05, 4.842, 11.255], [1.144, 6.822, 11.255], [2.668, 6.382, 9.111], [5.337, 7.043, 9.111], [8.386, 0.44, 9.111], [6.48, 2.421, 9.111], [4.574, 4.402, 9.111], [-1.906, 7.703, 9.111], [1.144, 1.1, 9.111], [-0.762, 3.081, 9.111], [-2.668, 5.062, 9.111], [0.762, 8.363, 9.111], [3.812, 1.761, 9.111], [1.906, 3.741, 9.111], [0.0, 5.722, 9.111], [1.525, 5.282, 7.0], [4.193, 5.942, 7.0], [2.287, 7.923, 7.0], [5.337, 1.32, 7.0], [3.431, 3.301, 7.0], [-3.05, 6.602, 7.0], [4.956, 8.583, 7.0], [8.005, 1.981, 7.0], [6.099, 3.962, 7.0], [-0.381, 7.263, 7.0], [2.668, 0.66, 7.0], [0.762, 2.641, 7.0], [-1.144, 4.622, 7.0]]}, "structure_after_dft": {"cell_A": [[9.911, 0.0, 0.0], [-4.955, 8.583, 0.0], [0.0, 0.0, 26.12]], "symbols": ["Mo", "Se", "Se", "Mo", "Se", "Se", "Mo", "Se", "Se", "Mo", "Se", "Se", "Mo", "Se", "Se", "Mo", "Se", "Se", "Mo", "Se", "Se", "Mo", "Se", "Se", "Mo", "Se", "Se", "Rh", "Rh", "Rh", "Rh", "Rh", "Rh", "Rh", "Rh", "Rh", "Rh", "Rh", "Rh", "Rh", "Rh", "Rh", "Rh", "Rh", "Rh", "Rh", "Rh", "Rh", "Rh", "Rh", "Rh", "Rh", "Rh", "Rh", "Rh", "Rh", "Rh", "Rh", "Rh", "Rh", "Rh", "Rh", "Rh", "Rh", "Rh", "Rh", "Rh", "Rh", "Rh", "Rh", "Rh", "Rh", "Rh", "Rh", "Rh", "Rh", "Rh", "Rh", "Rh"], "positions_A": [[4.991, 2.315, 17.397], [4.987, 4.21, 19.067], [5.039, 4.205, 15.704], [3.359, 5.185, 17.396], [3.348, 7.095, 19.039], [3.361, 7.077, 15.666], [1.693, 8.056, 17.394], [1.7, 9.958, 19.037], [1.664, 9.947, 15.669], [8.311, 2.319, 17.378], [8.319, 4.199, 19.085], [8.345, 4.27, 15.789], [6.659, 5.162, 17.45], [6.617, 7.085, 19.092], [6.675, 7.04, 15.796], [4.994, 8.038, 17.385], [4.994, 9.948, 19.034], [5.011, 9.966, 15.657], [11.598, 2.331, 17.397], [11.634, 4.23, 19.069], [11.604, 4.286, 15.72], [9.971, 5.202, 17.456], [9.973, 7.117, 19.099], [9.91, 7.108, 15.802], [8.284, 8.044, 17.464], [8.287, 9.976, 19.073], [8.256, 9.917, 15.736], [0.004, 0.042, 13.394], [2.704, 0.69, 13.409], [0.728, 2.631, 13.408], [-1.196, 4.606, 13.427], [-3.046, 6.649, 13.429], [5.372, 1.293, 13.404], [3.434, 3.304, 13.381], [1.524, 5.238, 13.405], [-0.353, 7.232, 13.431], [7.976, 1.963, 13.394], [6.059, 3.974, 13.402], [4.195, 5.976, 13.409], [2.32, 7.899, 13.398], [3.812, 7.483, 11.255], [-3.431, 8.143, 11.255], [-0.381, 1.541, 11.255], [7.624, 3.521, 11.255], [5.718, 5.502, 11.255], [4.193, 0.22, 11.255], [2.287, 2.201, 11.255], [0.381, 4.182, 11.255], [-1.525, 6.162, 11.255], [6.862, 0.88, 11.255], [4.956, 2.861, 11.255], [3.05, 4.842, 11.255], [1.144, 6.822, 11.255], [2.668, 6.382, 9.135], [5.337, 7.043, 9.135], [8.386, 0.44, 9.135], [6.48, 2.421, 9.135], [4.574, 4.402, 9.135], [-1.906, 7.703, 9.135], [1.144, 1.1, 9.135], [-0.762, 3.081, 9.135], [-2.668, 5.062, 9.135], [0.762, 8.363, 9.135], [3.812, 1.761, 9.135], [1.906, 3.741, 9.135], [0.0, 5.722, 9.135], [1.525, 5.282, 7.022], [4.193, 5.942, 7.022], [2.287, 7.923, 7.022], [5.337, 1.32, 7.022], [3.431, 3.301, 7.022], [-3.05, 6.602, 7.022], [4.956, 8.583, 7.022], [8.005, 1.981, 7.022], [6.099, 3.962, 7.022], [-0.381, 7.263, 7.022], [2.668, 0.66, 7.022], [0.762, 2.641, 7.022], [-1.144, 4.622, 7.022]]}}, {"contact_thickness": "5 planes", "contact_strains": [0.0264, 0.0264], "area_A2": 85.07, "weight": 0.5, "values": {"electron_barrier_eV": 0.91, "hole_barrier_eV": 0.896, "work_function_of_slab_underside_eV": 5.197, "vacuum_level_change_on_adding_sheet_eV": -0.539, "rigid_work_of_separation_J_per_m2": 1.482, "spacing_between_outer_planes_A": 2.336}, "largest_force_eV_per_A": 0.029, "structure_from_learned_potential": {"cell_A": [[9.911, 0.0, 0.0], [-4.955, 8.583, 0.0], [0.0, 0.0, 28.29]], "symbols": ["Mo", "Se", "Se", "Mo", "Se", "Se", "Mo", "Se", "Se", "Mo", "Se", "Se", "Mo", "Se", "Se", "Mo", "Se", "Se", "Mo", "Se", "Se", "Mo", "Se", "Se", "Mo", "Se", "Se", "Rh", "Rh", "Rh", "Rh", "Rh", "Rh", "Rh", "Rh", "Rh", "Rh", "Rh", "Rh", "Rh", "Rh", "Rh", "Rh", "Rh", "Rh", "Rh", "Rh", "Rh", "Rh", "Rh", "Rh", "Rh", "Rh", "Rh", "Rh", "Rh", "Rh", "Rh", "Rh", "Rh", "Rh", "Rh", "Rh", "Rh", "Rh", "Rh", "Rh", "Rh", "Rh", "Rh", "Rh", "Rh", "Rh", "Rh", "Rh", "Rh", "Rh", "Rh", "Rh", "Rh", "Rh", "Rh", "Rh", "Rh", "Rh", "Rh", "Rh", "Rh", "Rh", "Rh", "Rh", "Rh"], "positions_A": [[-0.329, 1.05, 19.596], [-0.327, 2.95, 21.259], [-0.282, 2.944, 17.917], [-1.96, 3.928, 19.595], [-1.971, 5.834, 21.242], [-1.965, 5.824, 17.889], [-3.629, 6.79, 19.595], [-3.623, 8.693, 21.242], [-3.651, 8.681, 17.893], [2.987, 1.058, 19.584], [2.995, 2.945, 21.281], [3.017, 2.995, 17.981], [1.34, 3.904, 19.632], [1.305, 5.824, 21.28], [1.346, 5.788, 17.978], [-0.325, 6.78, 19.583], [-0.324, 8.686, 21.237], [-0.314, 8.71, 17.882], [6.278, 1.071, 19.594], [6.309, 2.972, 21.263], [6.287, 3.021, 17.935], [4.644, 3.938, 19.641], [4.642, 5.85, 21.29], [4.599, 5.84, 17.989], [2.964, 6.781, 19.639], [2.967, 8.704, 21.263], [2.942, 8.666, 17.93], [0.031, -0.014, 15.556], [2.644, 0.644, 15.544], [0.735, 2.656, 15.565], [-1.143, 4.65, 15.553], [-3.017, 6.584, 15.55], [5.305, 1.305, 15.555], [3.4, 3.289, 15.585], [1.524, 5.318, 15.584], [-0.383, 7.295, 15.543], [8.004, 1.98, 15.533], [6.097, 3.928, 15.571], [4.218, 5.929, 15.588], [2.31, 7.946, 15.569], [3.812, 7.483, 13.436], [-3.431, 8.143, 13.436], [-0.381, 1.541, 13.436], [7.624, 3.521, 13.436], [5.718, 5.502, 13.436], [4.193, 0.22, 13.436], [2.287, 2.201, 13.436], [0.381, 4.182, 13.436], [-1.525, 6.162, 13.436], [6.862, 0.88, 13.436], [4.956, 2.861, 13.436], [3.05, 4.842, 13.436], [1.144, 6.822, 13.436], [2.668, 6.382, 11.262], [5.337, 7.043, 11.262], [8.386, 0.44, 11.262], [6.48, 2.421, 11.262], [4.574, 4.402, 11.262], [-1.906, 7.703, 11.262], [1.144, 1.1, 11.262], [-0.762, 3.081, 11.262], [-2.668, 5.062, 11.262], [0.762, 8.363, 11.262], [3.812, 1.761, 11.262], [1.906, 3.741, 11.262], [0.0, 5.722, 11.262], [1.525, 5.282, 9.103], [4.193, 5.942, 9.103], [2.287, 7.923, 9.103], [5.337, 1.32, 9.103], [3.431, 3.301, 9.103], [-3.05, 6.602, 9.103], [4.956, 8.583, 9.103], [8.005, 1.981, 9.103], [6.099, 3.962, 9.103], [-0.381, 7.263, 9.103], [2.668, 0.66, 9.103], [0.762, 2.641, 9.103], [-1.144, 4.622, 9.103], [0.381, 4.182, 7.0], [3.05, 4.842, 7.0], [1.144, 6.822, 7.0], [4.193, 0.22, 7.0], [2.287, 2.201, 7.0], [5.718, 5.502, 7.0], [3.812, 7.483, 7.0], [6.862, 0.88, 7.0], [4.956, 2.861, 7.0], [-1.525, 6.162, 7.0], [-3.431, 8.143, 7.0], [-0.381, 1.541, 7.0], [7.624, 3.521, 7.0]]}, "structure_after_dft": {"cell_A": [[9.911, 0.0, 0.0], [-4.955, 8.583, 0.0], [0.0, 0.0, 28.29]], "symbols": ["Mo", "Se", "Se", "Mo", "Se", "Se", "Mo", "Se", "Se", "Mo", "Se", "Se", "Mo", "Se", "Se", "Mo", "Se", "Se", "Mo", "Se", "Se", "Mo", "Se", "Se", "Mo", "Se", "Se", "Rh", "Rh", "Rh", "Rh", "Rh", "Rh", "Rh", "Rh", "Rh", "Rh", "Rh", "Rh", "Rh", "Rh", "Rh", "Rh", "Rh", "Rh", "Rh", "Rh", "Rh", "Rh", "Rh", "Rh", "Rh", "Rh", "Rh", "Rh", "Rh", "Rh", "Rh", "Rh", "Rh", "Rh", "Rh", "Rh", "Rh", "Rh", "Rh", "Rh", "Rh", "Rh", "Rh", "Rh", "Rh", "Rh", "Rh", "Rh", "Rh", "Rh", "Rh", "Rh", "Rh", "Rh", "Rh", "Rh", "Rh", "Rh", "Rh", "Rh", "Rh", "Rh", "Rh", "Rh", "Rh"], "positions_A": [[-0.321, 1.054, 19.575], [-0.326, 2.95, 21.242], [-0.275, 2.944, 17.882], [-1.955, 3.93, 19.575], [-1.966, 5.838, 21.217], [-1.96, 5.82, 17.844], [-3.62, 6.798, 19.57], [-3.615, 8.697, 21.217], [-3.647, 8.687, 17.848], [2.999, 1.056, 19.561], [3.002, 2.941, 21.261], [3.031, 3.002, 17.967], [1.343, 3.9, 19.621], [1.303, 5.826, 21.257], [1.354, 5.778, 17.965], [-0.325, 6.78, 19.558], [-0.317, 8.687, 21.213], [-0.303, 8.713, 17.838], [6.286, 1.071, 19.574], [6.319, 2.973, 21.245], [6.292, 3.028, 17.905], [4.655, 3.94, 19.63], [4.653, 5.859, 21.267], [4.595, 5.845, 17.975], [2.967, 6.787, 19.628], [2.973, 8.712, 21.244], [2.944, 8.665, 17.899], [0.037, -0.031, 15.561], [2.639, 0.642, 15.547], [0.727, 2.66, 15.562], [-1.134, 4.66, 15.561], [-3.015, 6.579, 15.553], [5.289, 1.308, 15.56], [3.38, 3.286, 15.599], [1.53, 5.337, 15.599], [-0.38, 7.301, 15.545], [8.007, 1.98, 15.537], [6.096, 3.918, 15.569], [4.228, 5.914, 15.603], [2.32, 7.951, 15.567], [3.812, 7.483, 13.429], [-3.431, 8.143, 13.429], [-0.381, 1.541, 13.429], [7.624, 3.521, 13.429], [5.718, 5.502, 13.429], [4.193, 0.22, 13.429], [2.287, 2.201, 13.429], [0.381, 4.182, 13.429], [-1.525, 6.162, 13.429], [6.862, 0.88, 13.429], [4.956, 2.861, 13.429], [3.05, 4.842, 13.429], [1.144, 6.822, 13.429], [2.668, 6.382, 11.274], [5.337, 7.043, 11.274], [8.386, 0.44, 11.274], [6.48, 2.421, 11.274], [4.574, 4.402, 11.274], [-1.906, 7.703, 11.274], [1.144, 1.1, 11.274], [-0.762, 3.081, 11.274], [-2.668, 5.062, 11.274], [0.762, 8.363, 11.274], [3.812, 1.761, 11.274], [1.906, 3.741, 11.274], [0.0, 5.722, 11.274], [1.525, 5.282, 9.126], [4.193, 5.942, 9.126], [2.287, 7.923, 9.126], [5.337, 1.32, 9.126], [3.431, 3.301, 9.126], [-3.05, 6.602, 9.126], [4.956, 8.583, 9.126], [8.005, 1.981, 9.126], [6.099, 3.962, 9.126], [-0.381, 7.263, 9.126], [2.668, 0.66, 9.126], [0.762, 2.641, 9.126], [-1.144, 4.622, 9.126], [0.381, 4.182, 7.018], [3.05, 4.842, 7.018], [1.144, 6.822, 7.018], [4.193, 0.22, 7.018], [2.287, 2.201, 7.018], [5.718, 5.502, 7.018], [3.812, 7.483, 7.018], [6.862, 0.88, 7.018], [4.956, 2.861, 7.018], [-1.525, 6.162, 7.018], [-3.431, 8.143, 7.018], [-0.381, 1.541, 7.018], [7.624, 3.521, 7.018]]}}], "notes_on_the_results": {"notes": ["the sheet is chemically bound, by over 1 J/m², so mixed states may lie in its gap, and the barriers only say where the free sheet's edges would lie"]}, "run_times": ["starting structure from the learned potential PET-MAD, 2 runs (79 to 92 atoms): 41 to 64 s each on 16 vCPUs (AMD EPYC).", "r²SCAN+rVV10 relaxation in our DFT code, 2 runs (79 to 92 atoms): 412 to 850 s each on 16 vCPUs (AMD EPYC, Intel Xeon).", "r²SCAN+rVV10 single point in our DFT code, 2 runs (79 to 92 atoms): 174 to 259 s each on 60 vCPUs (AMD EPYC).", "r²SCAN+rVV10 single points on the whole and its two parts in our DFT code, 2 runs (79 to 92 atoms): 190 to 294 s each on 16 vCPUs (AMD EPYC, Intel Xeon)."]}